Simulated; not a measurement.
{"formula": "Tc3Se4I", "space_group": "P2_1/c", "property": "orbital make-up of the electronic states", "method": {"name": "r²SCAN+rVV10, with Löwdin's projections of the states", "program": "our DFT code", "known_error": "In our tests on 61 crystals, our DFT code and VASP agreed within 0.05 eV on a centre and 1 point on a share nine times in ten, but another choice of orbitals often changes a share by 10 to 60% of itself, and typically moves a centre by 0.1 eV, or by 0.3 for an early metal's d and 0.7 for a metal's p."}, "notes": ["Our DFT code projects the states on free atoms' orbitals, made orthogonal by Löwdin's method, and our own script averages over energy, so counts and shares are approximate.", "A shell's centre is the mean energy of the middle 80% of its filled states, over all its element's atoms, and its marks are the means around their 10% and 90% points. Its count includes its share of the bonds, so a formally empty shell has one too.", "Energies are from the valence-band top, and states are counted down to −12 eV, or −17 for Se 4p and I 5p. A shell may have gaps between its marks, so its centre is a mean and needn't be a level. Weight in a distant band can pull a mark far out, and the centre too.", "The shares of the highest filled and the lowest empty state are means over any states that are degenerate with them. Those within 0.3 eV can differ, since a flatter band nearby can outweigh that state.", "The rest of the states lies in shells that aren't named, such as most elements' outer s, or in no orbital, as between the atoms. Most metals' empty p shells aren't projected on, so their neighbours' counts and shares take in part of that weight.", "These states are calculated without spin–orbit coupling, which would split I 5p and Se 4p.", "The remaining notes are on the crystal's structure and ground state.", "With spin–orbit coupling a gap in r²SCAN+rVV10 is usually too narrow, so it needn't be nearer the real one than the gap without."], "caution": "The crystal's structure or ground state is in some doubt; see the notes after the results.", "values": {"filled_shells": {"Tc 4d": {"electrons_per_atom": 5.8, "centre_eV": -2.91, "lower_mark_eV": -5.2, "upper_mark_eV": -0.8}, "Se 4p": {"electrons_per_atom": 4.3, "centre_eV": -2.99, "lower_mark_eV": -5.3, "upper_mark_eV": -0.8}, "I 5p": {"electrons_per_atom": 5.2, "centre_eV": -2.31, "lower_mark_eV": -4.2, "upper_mark_eV": -0.6}}, "shares_within_0.3_eV_of_the_valence_band_top_percent": {"Se 4p": 51, "Tc 4d": 32, "I 5p": 15, "the rest": 2}, "shares_within_0.3_eV_of_the_conduction_band_bottom_percent": {"Tc 4d": 74, "Se 4p": 16, "I 5p": 4, "the rest": 6}, "shares_of_the_highest_filled_state_percent": {"Se 4p": 65, "Tc 4d": 18, "I 5p": 16, "the rest": 2}, "shares_of_the_lowest_empty_state_percent": {"Tc 4d": 86, "Se 4p": 6, "I 5p": 2, "the rest": 6}}, "structure": {"cell": {"a": 6.585, "b": 12.039, "c": 11.313, "beta": 115.6}, "sites": [["Tc", "4e", 0.0355, 0.1422, 0.4492], ["Tc", "4e", 0.0412, 0.0564, 0.6606], ["Tc", "4e", 0.3027, 0.5227, 0.0614], ["Se", "4e", 0.2215, 0.7102, 0.9584], ["Se", "4e", 0.2679, 0.0662, 0.3412], ["Se", "4e", 0.2996, 0.6029, 0.2634], ["Se", "4e", 0.3679, 0.1637, 0.6675], ["I", "4e", 0.112, 0.1335, 0.9084]], "relaxed_in": "r²SCAN+rVV10", "starting_structure": "a calculated one from the Materials Project"}, "ground_state": {"method": "r²SCAN+rVV10", "program": "our DFT code", "energy_above_hull_meV_per_atom": 0, "magnetic_order": "none"}, "notes_on_the_results": {"notes": ["The remaining notes are on the crystal's structure and ground state.", "The ground state's band edges weren't searched for again with spin–orbit coupling, so its gap with that may be too wide.", "At its size, the gap in r²SCAN+rVV10 is typically 20 to 40% too narrow, by our tests, and can be under half the real one."]}, "run_times": {"this_property": ["Our DFT code, r²SCAN+rVV10 single point with density of states (32 atoms, 36 k-points, 270-point k-mesh for the density of states): 3.0 min on 16 vCPUs (AMD EPYC)."]}}